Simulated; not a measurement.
{"formula": "SnCl4·5H2O", "space_group": "C2/c", "property": "Bader charges", "method": {"name": "r²SCAN+rVV10, with Bader's analysis of the density", "program": "our DFT code", "known_error": "In our tests on over 100 crystals, our DFT code's and VASP's mean charges of an element differed by 0.01 e in the median, and by about 0.3 e at most, in perchlorates, where our DFT code's match a calculation with all the electrons."}, "notes": ["Sites are numbered by element in the order of the structure's list, and are given only where an element's atoms differ by 0.05 e or more.", "A Bader charge is not an oxidation state: in a salt it's usually smaller, and in an alloy it also counts how the atoms share the space.", "Our own script averages the atoms' charges, and gives any maximum of the density on a bond between two like atoms of a non-metal or metalloid to those atoms.", "The values leave out spin–orbit coupling.", "The remaining notes are on the crystal's structure and ground state.", "In a crystal of molecules, the gap in r²SCAN+rVV10 was typically 35 to 45% narrower than by G₀W₀ in our tests."], "values": {"mean_charges_e": {"Sn": 2.32, "O": -1.26, "H": 0.64, "Cl": -0.62}, "charges_of_unlike_sites_e": {"O1": -1.22, "O2": -1.29, "O3": -1.24, "H1": 0.62, "H2": 0.64, "H3": 0.67, "H4": 0.67, "H5": 0.61}, "mean_basin_volumes_Å3": {"Sn": 11.6, "O": 16.7, "H": 1.8, "Cl": 32.2}}, "structure": {"cell": {"a": 12.274, "b": 9.69, "c": 8.51, "beta": 105.08}, "sites": [["Sn", "4e", 0, 0.2407, 0.25], ["O", "4e", 0, 0.6858, 0.25], ["O", "8f", 0.0795, 0.0725, 0.3917], ["O", "8f", 0.1434, 0.1145, 0.7094], ["H", "8f", 0.0301, 0.3749, 0.8417], ["H", "8f", 0.0964, 0.1948, 0.7221], ["H", "8f", 0.1125, 0.0805, 0.5118], ["H", "8f", 0.116, 0.002, 0.3366], ["H", "8f", 0.2207, 0.1475, 0.747], ["Cl", "8f", 0.115, 0.4023, 0.437], ["Cl", "8f", 0.14, 0.2243, 0.0969]], "relaxed_in": "r²SCAN+rVV10", "starting_structure": "a measured one from the Crystallography Open Database"}, "ground_state": {"method": "r²SCAN+rVV10", "program": "our DFT code", "energy_above_hull_meV_per_atom": 0, "magnetic_order": "none"}, "run_times": {"this_property": ["Our DFT code, r²SCAN+rVV10 single point with Bader charges (40 atoms, 84 k-points): 19 s on 16 vCPUs (AMD EPYC)."]}}